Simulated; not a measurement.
{"formula": "La3Ag2Sn4", "space_group": "C2/m", "property": "Mössbauer parameters", "of": {"nucleus": "119Sn"}, "method": {"name": "r²SCAN", "program": "dft", "known_error": "In our tests its isomer shifts missed 27 measured ones by 0.12 mm/s on average, and its splittings were typically a quarter off, and too large for tin(II)."}, "notes": ["The parameters are for atoms at rest. Velocities are for the γ ray of 23.87 keV. The splitting has the sign of eQVzz, for the excited level's tabulated quadrupole moment Q of −132 mb (Stone, IAEA, INDC(NDS)-0833, 2021). A site's number counts its element's sites in the structure's order.", "The isomer shift is against CaSnO₃ or SnO₂, from the density at the nucleus by a straight line that is fitted to the measured shifts of 27 sites. How well it ranks similar crystals hasn't been tested.", "Spin–orbit coupling is left out, which can move the gradients at and beside Sn. In our tests it moved some heavy elements' by next to nothing, and Bi's in Bi₂Se₃ by over half."], "values": {"sites": {"Sn1": {"isomer_shift_mm_per_s": 1.85, "quadrupole_splitting_mm_per_s": -1.25, "Vzz_1e21_V_per_m2": 14.7, "asymmetry": 0.36, "Vzz_axis": "towards a neighbouring Sn"}, "Sn2": {"isomer_shift_mm_per_s": 1.97, "quadrupole_splitting_mm_per_s": 1.61, "Vzz_1e21_V_per_m2": -19.0, "asymmetry": 0.35, "Vzz_axis": "at 56° to its shortest bond (to Ag)"}}, "mean_isomer_shift_mm_per_s": 1.91}, "structure": {"cell": {"a": 11.766, "b": 4.805, "c": 9.213, "beta": 107.46}, "sites": [["La", "2a", 0, 0, 0], ["La", "4i", 0.363, 0, 0.3135], ["Ag", "4i", 0.3231, 0, 0.6498], ["Sn", "4i", 0.0757, 0, 0.3964], ["Sn", "4i", 0.2937, 0, 0.9384]], "relaxed_in": "r²SCAN", "starting_structure": "a calculated one from the Alexandria database"}, "ground_state": {"method": "r²SCAN", "program": "dft", "energy_above_hull_meV_per_atom": 22, "magnetic_order": "none"}, "notes_on_the_results": {"notes": ["By Löwdin's projections, Sn1's valence shell holds 1.42 s and 3.14 p electrons, of which the p orbital along the axis of Vzz holds 0.88 electrons, and the two across it 1.13 each on average; Sn2's valence shell holds 1.39 s and 2.93 p electrons, of which the p orbital along the axis of Vzz holds 1.15 electrons, and the two across it 0.89 each on average. These counts move charge from anions to cations, so they compare only between sites with like neighbours, and to about 0.03 electron. In our tests such counts followed large changes of a gradient, but not always those of about 10%. In a few test crystals an s electron was worth about +3.6 mm/s of shift, and a p electron −0.4."]}, "run_times": {"this_property": ["r²SCAN single point with electric field gradients, 2 runs (9 atoms): 27 s (810 k-points) and 46 s (1,680 k-points) on 16 vCPUs (AMD EPYC).", "r²SCAN single point (9 atoms, 400 k-points): 16 s on 16 vCPUs (AMD EPYC).", "Together these used 24 vCPU-minutes."]}}